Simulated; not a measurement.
{"formula": "PbInSeI", "space_group": "R3m", "property": "refractive index and optical absorption", "method": {"name": "r²SCAN+rVV10 by independent particles, moved to HSE06's gap, without excitons, local fields, phonons or spin–orbit coupling", "program": "dft", "known_error": "In our test on PbTe, whose gap spin–orbit coupling nearly closes, this method falsely made it a solar cell of 28% efficiency."}, "notes": ["If p, d or f levels of Pb and I form a band edge, spin–orbit coupling mixes them, which can shrink the spread between polarisations.", "The onsets share the error of HSE06's gap. In our tests on ten halides of Tl or Pb, HSE06 without spin–orbit coupling missed the measured gap by 0.3 eV on average, either way.", "In our tests on five halides of Tl or Pb, HSE06's gap with the coupling was 0.4 to 1.0 eV narrower than the measured one.", "The remaining notes are on the crystal's structure and ground state.", "The ground state's two gaps alone don't show whether spin–orbit coupling has inverted the bands.", "Without spin–orbit coupling, the gap in r²SCAN+rVV10 of a compound of Pb, Bi or Po can be far wider than the real one, as it is in PbTe and Bi₂Te₃.", "With spin–orbit coupling a gap in r²SCAN+rVV10 is usually too narrow, unless the bands are inverted, so it needn't be nearer the real one than the gap without."], "caution": "Some of these results are doubtful; see the notes after them.", "values": {"refractive_index_at_long_wavelengths": 3.26, "electronic_permittivity": 10.6, "refractive_index_at_589_nm": 3.93, "refractive_index_at_589_nm_by_polarisation": {"across c": 3.8, "along c": 4.18}, "birefringence_at_long_wavelengths": 0.231, "birefringence_at_589_nm": 0.386, "abbe_number": null, "onset_of_direct_absorption_at_1_per_μm_eV": 1.5, "onset_above_band_gap_eV": 0.74, "onset_of_direct_absorption_at_10_per_μm_eV": 2.0, "direct_absorption_at_589_nm_per_μm": 12, "efficiency_of_an_ideal_solar_cell_0.5_μm_thick_by_direct_absorption_percent": 15.3}, "structure": {"cell": {"a": 4.374, "c": 24.795}, "sites": [["Pb", "3a", 0, 0, 0], ["In", "3a", 0, 0, 0.1946], ["Se", "3a", 0, 0, 0.6011], ["I", "3a", 0, 0, 0.421]], "relaxed_in": "r²SCAN+rVV10", "starting_structure": "a calculated one from the Alexandria database"}, "ground_state": {"method": "r²SCAN+rVV10", "program": "dft", "energy_above_hull_meV_per_atom": 66, "magnetic_order": "none"}, "notes_on_the_results": {"notes": ["Spin–orbit coupling takes much of HSE06's least direct gap, so this spectrum, which lacks it, may be far from the real one.", "Every transition is moved up by 0.16 eV, which makes the least direct gap 0.99 eV, as in HSE06. The band gap in HSE06 is 0.75 eV, and without phonons nothing is absorbed between the two.", "The transition across r²SCAN+rVV10's least direct gap, at Γ, is allowed: its Kane energy 2|p|²/m is 1.37 eV, as a mean over polarisations (0.00 across c and 4.1 along c).", "Direct absorption that is under 1 per μm, but can still matter in a thick piece, begins at the least direct gap of 0.99 eV.", "Some polarisation reaches 1 per μm at 1.11 eV, and at 1.51 eV all of them do, a spread of 0.40 eV. By axis, it is first reached at 1.51 eV across c and 1.11 eV along c.", "Up to 8 eV, the mean ε₂, smoothed by 0.1 eV, has peaks of 23 at 3.6 eV and 3.3 at 6.8 eV.", "Light of 589 nm lies above the direct gap, so the index there is the real part of a complex one, which we haven't tested and which can change fast with the wavelength. The mean index rises by 0.2073 from 656 to 486 nm, for an Abbe number of 14.1, which doesn't count, since the crystal absorbs at or near those wavelengths.", "Sunlight (AM1.5G) offers 57.5 mA/cm² above the band gap of 0.75 eV, of which a film 500 nm thick on a mirror, with no reflection at its front, absorbs 36.1 by direct transitions. With only the radiative loss of a perfect absorber with that gap, a film's efficiency would be 15.3%.", "Spin–orbit coupling, which is left out, narrows the least direct gap by 0.41 eV, and may move the onsets by as much. A solar cell's efficiency could be far from this one.", "Spin–orbit coupling may invert these bands, which would make this spectrum's edge false."]}, "run_times": {"this_property": ["HSE06 single point with band energies (4 atoms, 108 k-points, bands at 3 k-points): 23 s on 16 vCPUs (Intel Xeon).", "r²SCAN+rVV10 single point with independent-particle optics (4 atoms, 256 k-points, 55 bands, k·p interpolation between the k-points): 46 s on 4 vCPUs (Intel Xeon).", "r²SCAN+rVV10 single point with independent-particle optics (4 atoms, 256 k-points, 1 k-point for the optics, 8 empty bands): 13 s on 4 vCPUs (AMD EPYC).", "Together these used 10 vCPU-minutes."]}}